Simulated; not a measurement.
{"formula": "BaAuSn3", "space_group": "I4mm", "property": "surface energy and work function", "of": {"face": "(1 1 2)", "terminations": ["Au, with BaSn2 at 0.87 Å beneath it as cut", "Sn, with BaSn2 at 0.61 Å beneath it as cut"]}, "method": {"name": "r²SCAN on a slab", "program": "dft", "known_error": "In our r²SCAN tests, work functions were 0.2 eV too low on average and up to 0.7 (37 faces of 16 crystals), and five elements' mean surface energies within 21% of measurement; compounds' are untested."}, "notes": ["The surface stress is rough: in our test on one face of a metal, it went from 0.8 to 1.9 N/m with the mesh and the thickness.", "The cut breaks 12.6 Ba–Sn (3.74 to 3.79 Å), 6.3 Ba–Au (3.93 to 3.96 Å), 4.2 Au–Sn (2.80 Å) and 4.2 Sn–Sn (3.03 Å) bonds per nm², for the two new faces together.", "The slab's two sides differ, so its energy and stress are their means, and any pair of numbers is in the order of the terminations.", "The slab is bare and stoichiometric. A learned potential (PET-OMat) chose its cut and starting positions, from which r²SCAN relaxed it, with its middle held. A reconstruction may have been missed, and no other thickness was tried.", "The values leave out spin–orbit coupling."], "structure": {"cell": {"a": 5.058, "c": 11.175}, "sites": [["Ba", "2a", 0, 0, 0], ["Au", "2a", 0, 0, 0.3547], ["Sn", "2a", 0, 0, 0.5992], ["Sn", "4b", 0, 0.5, 0.2479]], "relaxed_in": "r²SCAN", "starting_structure": "a measured one from the Crystallography Open Database", "slab": {"atoms": 25, "thickness_A": 15.1, "surface_cell": {"a": 6.63, "b": 7.15, "gamma": 90.0}}}, "values": {"mean_surface_energy_J_per_m2": 0.48, "work_function_eV": [3.78, 3.8], "mean_tensile_surface_stress_averaged_over_directions_N_per_m": 0.9, "outer_atoms_move_out_from_slab_middle_A": [{"Au": -0.69}, {"Sn": -0.08}]}, "ground_state": {"method": "r²SCAN", "program": "dft", "energy_above_hull_meV_per_atom": 0, "magnetic_order": "none"}, "run_times": {"this_property": ["The learned potential PET-OMat, first guess at the structure, which DFT may not use (5 atoms): 8 s on 4 vCPUs (AMD EPYC).", "The learned potential PET-OMat, screening and relaxations of candidate slabs, 3 runs (at most 112 atoms): from 27 s (1 face) to 1.7 min (12 faces) on 16 vCPUs (Intel Xeon), summing to 2.6 min.", "r²SCAN relaxation in a fixed cell, 5 runs (cell with vacuum): from 20 s (15 atoms, 64 k-points, 5 steps) to 1.9 min (25 atoms, 36 k-points, 6 steps) on 16 vCPUs (AMD EPYC), summing to 5.6 min.", "r²SCAN single point, 7 runs: from 14 s (15 atoms, 121 k-points, cell with vacuum) to 97 s (30 atoms, 54 k-points, cell with vacuum) on 16 vCPUs (AMD EPYC), summing to 6.8 min.", "r²SCAN single point, 3 runs (5 atoms): from 78 s (1,452 k-points) to 2.4 min (1,584 k-points) on 4 vCPUs (AMD EPYC), summing to 5.2 min.", "Together these used 4.4 vCPU-hours.", "These runs were for 5 cuts of its faces together."]}}